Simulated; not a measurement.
{"formula": "La2Au4Sn3Ge", "space_group": "P-4m2", "property": "optical response and colour of a metal", "method": {"name": "r²SCAN", "program": "dft", "known_error": "In our tests on 21 metals, its reflectance near 633 nm missed the measured one by 4 percentage points in the median, but by 19 to 28 in copper, TiN and AuAl₂, and in an earlier test by 38 in VN."}, "notes": ["The spectrum is that of independent particles, without local fields or spin–orbit coupling. The free electrons' damping isn't calculated, but taken as 0.1 eV. The transitions between bands are smeared by 0.1 eV, and their lifetimes, which would smooth peaks and dips, are left out.", "A reflectance is a flat surface's at normal incidence, and the colour is that of its mirror reflection in daylight. They and ε are means over polarisations. The film is free-standing and has that mean ε, and the sunlight is AM1.5G. The sphere is far smaller than the wavelength, and a value for a range is a mean over photon energy.", "r²SCAN puts the filled d bands of Au too high, so any transitions from them begin too low, in a true metal by some tenths of an eV. r²SCAN misplaces the f levels of La, so the transitions from or to them are unreliable.", "The lowest plasmon is taken as the first energy at which ε₁ rises through zero with an ε₂ under 2, or under 5 if that zero is sharp. The strongest peak of energy loss can lie far higher. Over 8 eV ε₁ often grazes zero, so the plasmon can be many eV wide, and another zero could have counted. Its energy hasn't been tested against measurement."], "structure": {"cell": {"a": 4.681, "c": 10.828}, "sites": [["La", "2g", 0, 0.5, 0.249], ["Au", "1a", 0, 0, 0], ["Au", "1b", 0.5, 0.5, 0], ["Au", "2g", 0, 0.5, 0.6233], ["Sn", "1c", 0.5, 0.5, 0.5], ["Sn", "2g", 0, 0.5, 0.8675], ["Ge", "1d", 0, 0, 0.5]], "relaxed_in": "r²SCAN", "starting_structure": "a calculated one from the Alexandria database"}, "values": {"unscreened_plasma_energy_of_free_electrons_eV": 4.16, "least_unscreened_plasma_energy_over_polarisations_eV": 3.26, "polarisation_of_plasmon_and_onset": "across c", "lowest_plasmon_eV": 11.93, "interband_onset_eV": null, "reflectance_percent": {"450 nm": 56, "550 nm": 56, "633 nm": 56, "650 nm": 56}, "permittivity_at_633_nm": {"ε1": -1.4, "ε2": 22}, "interband_ε2": {"0.5 eV": 62, "0.75 eV": 42, "1 eV": 30, "1.25 eV": 21, "1.5 eV": 22, "2 eV": 21, "3 eV": 13, "5 eV": 6.4}, "plasmonic_quality_−ε1/ε2_at_633_nm": 0.06, "colour_CIELAB": {"L*": 79, "a*": 0, "b*": 0, "C*": 1}, "sunlight_absorbed_by_an_opaque_piece_percent": 40, "daylight_through_a_10_nm_film_percent": 22, "width_of_hyperbolic_range_eV": 0.0, "absorption_of_a_small_sphere_in_water_um2_per_um3": {"400 to 700 nm": 15, "700 to 1350 nm": 5.8}, "mean_interband_ε2_from_800_to_2500_nm": 33}, "ground_state": {"method": "r²SCAN", "program": "dft", "energy_above_hull_meV_per_atom": 20, "magnetic_order": "none"}, "notes_on_the_results": {"notes": ["The free electrons' plasma energy is 4.16 eV (4.5 across c and 3.3 along c). The plasmon is given for light polarised across c, where the crystal conducts best. That polarisation's ε₁ first rises through zero at 1.45 eV, but with an ε₂ of 22 that is too damped to count as a plasmon. The lowest zero that is sharp, or has little loss, is the plasmon at 11.93 eV.", "For light polarised across c, the ε₂ of the transitions between bands is already over 1 at 0.3 eV, the lowest energy that is looked at, so no onset is given. A clear window, in which it stays under 1 just above the plasmon, is looked for only where the plasmon lies under 5 eV.", "At 633 nm, by axis, ε is −2.5 + 23i across c and 1.0 + 19i along c. Depending on the polarisation, it reflects 58% across c and 52% along c, a contrast of 6 points.", "The absorption of a small sphere of it in water has no strong, clear peak between 0.5 and 5 eV, but rises to 79 μm² per μm³ by 5 eV. The sphere's plasmon needs ε₁ near −3.5 and a small ε₂.", "From 1.72 eV to 2.34 eV, ε₁ is negative for one polarisation and positive for another, and that is the widest of several such stretches. But to count as hyperbolic it has to be larger in size than ε₂ in both, and no such range is 0.05 eV wide. Within that stretch it comes nearest at 1.86 eV, where ε is −1.5 + 24i across c and 1.3 + 20i along c."]}, "run_times": {"this_property": ["r²SCAN single point with independent-particle optics (10 atoms, 256 k-points, 128-point k-mesh for the optics, 169 bands, k·p interpolation between the k-points): 2.3 min on 4 vCPUs (AMD EPYC)."]}}